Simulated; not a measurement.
{"property": "XPS core-level shifts at a defect", "host": "silicon", "formula": "Si", "space_group": "Fd-3m", "defect": "B on a site of Si next to Bi on a site of Si", "symbol": "B_Si–Bi_Si(0)", "charge": 0, "series": ["Core-level shifts of Bi in silicon", "Core-level shifts of B in silicon", "Core-level shifts of the host's atoms around a guest on a site of Si next to Bi on a site of Si in silicon"], "method": "Every value is calculated by DFT, and not measured, in the plane-wave PAW program VASP 6.6.1. The cell has 216 sites, on a lattice from r²SCAN in our DFT code, with one mean-value k-point, a cutoff of 320 eV and the PAW files B_GW, Bi_d and Si_GW. The start is the lowest state of this charge in an earlier search of many sites, shapes and spins, in r²SCAN and HSE06. Its relaxation is in the meta-GGA r²SCAN, as a closed shell. That state's bonds, charges and core levels are used to choose at most three atoms, within 5.5 Å of the defect. On that structure, r²SCAN, the screened hybrid HSE06 and the GGA PBEsol give each one's binding energy as the difference of two total energies (ΔSCF), without and with a whole core hole. Its electron leaves the cell, the valence electrons relax, and the atoms and the other core electrons are held. The hole has no spin, and there is no spin–orbit coupling. Such an energy holds a constant of the PAW file, so only its shift is given, from a reference in the same supercell. Our own code aligns each cell with the perfect one by its far atoms' core levels, and takes out the potential of a charged defect's images, as Kumagai and Oba's point charges (Phys. Rev. B 89, 195205) in the crystal's calculated static permittivity. The warm-ups start from neutral atoms' density, which in a charged cell draws a harmless warning from VASP's mixer (BRMIX).", "definitions": "A positive shift is to a higher binding energy. It's that between two peaks of one sample, with one Fermi level, in the limit of few defects. A defect that moves the Fermi level also moves all the peaks together, which isn't counted. A charged defect's own potential is counted, with no screening by free carriers or by a nearby defect of the other sign. The initial-state part is from the Kohn–Sham core level in the ground state, and the screening part is the rest, which is negative where the electrons screen the hole better than at the reference. The final state is the one that an SCF with a closed shell reached, and there are no satellites, widths or intensities. Few atoms lie beside a dilute defect, so a shift doesn't show that its peak could be seen. A small v is a vacancy.", "lab_check": "This method missed its lab check, whose mark was a mean miss of 25%. On 36 shifts of a host's atom with one or two known bonds changed, r²SCAN's mean miss was 0.63 eV, or 56% of the measured shifts' mean size (59% in HSE06 and 52% in PBEsol). Of the 34 that were measured at 0.3 eV or more, it gave 33 the right sign and 1 almost no shift, but it gave the smaller shift of Si–H in silicon the wrong sign. All are lines of O, C, Si, Ge or As, so no metal's line was checked, and none was measured at a lone defect in a bulk crystal. They are of the same bond at a surface, at an interface or in a film, where its strain, screening and charge differ. Our shift was too large in 13 of the 14 where our defect was charged (mostly O–H), and too small in 15 of the 22 where it was neutral. On 6 shifts between two forms of a guest, mostly in heavily doped or implanted samples, r²SCAN's mean miss was 2.55 eV (89%), with every sign right. Most of that miss is from two shifts in SiO₂ between forms of opposite charge, which it made about 2.5 times too large.", "known_error": "In our tests in r²SCAN, a cell about twice as large moved 35 shifts at 16 charged defects by a mean 0.02 eV (1.5% of their mean size) and at most 0.08, and 12 shifts at 6 neutral ones by a mean 0.04 eV (6%) and at most 0.15, at a deep defect in silicon. A cutoff of 600 eV with harder PAW files for the light elements moved 20 shifts by a mean 0.01 eV (0.7%). Like atoms' core levels in the perfect cells differ by up to 0.04 eV, and mostly by under 0.01, so a shift of under 0.1 eV means little. Searching 61 defects again, with three times the random moves, found a lower state at 7 of their 183 stable charges (4%).", "notes": ["With one k-point, atoms that should be alike beside a deep defect in silicon can differ in their places and shifts, and the most shifted of them is the one given. ", "Bi's PAW file holds its 5s and 5p shells frozen. It wasn't tested, but in our tests on gas molecules such files made W's and Pt's 4f shifts 31 and 4% larger than all-electron ΔSCF's in PySCF.", "In our test on one pair of gas molecules, the frozen core of this PAW file for B made the B 1s shift 7% larger than all-electron ΔSCF's in PySCF.", "In our tests on a few gas molecules, the frozen core of this PAW file for Si made Si 2p shifts about 10% larger than all-electron ΔSCF's in PySCF with bonds to F or Cl, and about 20% with bonds to O."], "lines": [{"line": "Bi 4f", "atom": "Bi1", "which": "the defect's own Bi", "neighbours_in_r²SCAN": "1 B at 2.40 Å and 3 Si at 2.64 Å", "against": "the line of Bi_Si(+1) in the same crystal", "shift_eV": {"r²SCAN": -0.4, "HSE06": -0.4, "PBEsol": -0.36}, "agreement_between_methods": "The three methods agree on the sign. They span 0.04 eV, or 10% of their mean size.", "parts_in_r²SCAN_eV": {"initial_state": -0.41, "screening": 0.01}, "alignment_and_images_included_in_r²SCAN_eV": -0.24, "reference_sites_in_r²SCAN": [{"neighbours": "4 Si at 2.62 Å"}]}, {"line": "B 1s", "atom": "B2", "which": "the defect's own B", "neighbours_in_r²SCAN": "3 Si at 2.06 to 2.07 Å and 1 Bi at 2.40 Å", "against": "the line of B_Si(-1) in the same crystal", "shift_eV": {"r²SCAN": 0.67, "HSE06": 0.71, "PBEsol": 0.63}, "agreement_between_methods": "The three methods agree on the sign. They span 0.08 eV, or 12% of their mean size.", "parts_in_r²SCAN_eV": {"initial_state": 0.77, "screening": -0.1}, "alignment_and_images_included_in_r²SCAN_eV": 0.26, "reference_sites_in_r²SCAN": [{"neighbours": "4 Si at 2.08 Å"}]}, {"line": "Si 2p", "atom": "Si6", "which": "the Si whose bonds the defect changes most, or one of several such, which is on or near a site of its own, 2.6 Å from the nearest part of the defect", "neighbours_in_r²SCAN": "3 Si at 2.34 Å and 1 Bi at 2.64 Å", "against": "the line of Si in the perfect crystal", "shift_eV": {"r²SCAN": 0.14, "HSE06": 0.16, "PBEsol": 0.13}, "agreement_between_methods": "The three methods agree on the sign. They span 0.03 eV, or 21% of their mean size.", "parts_in_r²SCAN_eV": {"initial_state": 0.25, "screening": -0.11}, "alignment_and_images_included_in_r²SCAN_eV": 0.01, "reference_sites_in_r²SCAN": [{"neighbours": "4 Si at 2.36 Å"}]}], "structure_in_r²SCAN": {"shape": "One Bi lies on a 4-fold site of Si, with 1 B at 2.40 Å and 3 Si at 2.64 Å. One B lies on a 4-fold site of Si, with 3 Si at 2.06 to 2.07 Å and 1 Bi at 2.40 Å. Those two atoms are 2.40 Å apart.", "largest_force_eV_per_Å": 0.02, "triplet_above_the_closed_shell_at_this_structure_and_k_point_eV": 1.04, "nearest_and_most_shifted_atoms": {"columns": "atom, x, y and z (Å from the defect's middle), and initial-state shift (eV; B 1s, Bi 4f and Si 2p) from its own site in the perfect crystal, or for one of the defect's own atoms from its reference", "rows": ["Bi1 -0.693 -0.693 0.693 -0.41", "B2 0.693 0.693 -0.693 +0.77", "Si3 1.793 1.793 0.665 -0.05", "Si4 1.793 -0.665 -1.793 -0.05", "Si5 -0.665 1.793 -1.793 -0.05", "Si6 -2.299 0.650 2.300 +0.25", "Si7 0.650 -2.300 2.300 +0.24", "Si8 -2.299 -2.300 -0.650 +0.24", "Si9 3.237 3.237 -0.532 -0.11", "Si10 3.237 0.532 -3.237 -0.11", "Si11 0.532 3.237 -3.237 -0.11", "Si12 3.208 -2.129 -0.545 -0.01", "Si13 -2.128 3.208 -0.545 -0.01", "Si14 3.208 0.545 2.129 -0.01", "Si15 0.545 -2.129 -3.208 -0.01", "Si16 0.545 3.208 2.129 -0.01", "Si17 -3.577 -0.844 3.577 +0.09", "Si18 -3.577 -3.577 0.844 +0.09"]}, "references": {"B_Si(-1)": "One B lies on a 4-fold site of Si, with 4 Si at 2.08 Å.", "Bi_Si(+1)": "One Bi lies on a 4-fold site of Si, with 4 Si at 2.62 Å."}, "primitive_cell_Å": ["0.0000 2.7221 -2.7221", "-2.7221 -2.7221 0.0000", "0.0000 2.7221 2.7221"], "supercell_matrix": [[-3, -6, -3], [-3, 0, 3], [-3, 0, -3]], "nearest_image_Å": 16.3}, "run_times": ["r²SCAN relaxation in VASP, with core levels and a triplet's single point, 3 runs (216 atoms): 601 to 920 s each on 16 vCPUs (AMD EPYC).", "r²SCAN relaxation of the perfect cell in VASP, with core levels and Bader charges (216 atoms): 466 s on 16 vCPUs (AMD EPYC).", "r²SCAN single point in VASP, and its Bader charges in critic2 (216 atoms): 447 s on 16 vCPUs (Intel Xeon).", "r²SCAN single points without a core hole and with each, in VASP, from a semilocal warm-up, 4 runs (216 atoms): 469 to 959 s each on 16 vCPUs (AMD EPYC, Intel Xeon).", "HSE06 single point without a core hole, in VASP, from a semilocal warm-up, 4 runs (216 atoms): 886 to 1,465 s each on 16 vCPUs (AMD EPYC).", "HSE06 single point with a core hole, in VASP, from a semilocal warm-up, 6 runs (216 atoms): 860 to 1,662 s each on 16 vCPUs (AMD EPYC).", "PBEsol single points without a core hole and with each, in VASP, from a semilocal warm-up, 4 runs (216 atoms): 253 to 690 s each on 16 vCPUs (AMD EPYC, Intel Xeon).", "PBEsol single point without a core hole, in VASP, from a semilocal warm-up (216 atoms): 156 s on 16 vCPUs (AMD EPYC)."]}